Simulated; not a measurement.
{"formula": "BaSr5O6", "space_group": "C2/m", "property": "lattice thermal conductivity", "of": {"temperature_K": 600}, "method": {"name": "the phonons' Boltzmann equation with three-phonon, four-phonon and isotope scattering, and wave-like tunnelling between branches, on forces from r²SCAN", "program": "The DFT code, phono3py 4.13 and FourPhonon 1.3, with our own scripts for the force constants", "known_error": "In our tests near 300 K, some in PBEsol, crystals that were too anharmonic for this method or had imaginary modes came out at 0.3 to 4 times the measured value."}, "notes": ["Ba and Sr are ordered here on sites with like surroundings, over which a real sample may mix them at random. The conductivity is the ordered model's. Scattering by disorder is left out, so the disordered alloy's may be several times lower, above all where it mixes unlike masses.", "An element's sites are numbered in the order in which the structure lists them.", "Wavevectors q are in the reciprocal axes of the conventional cell.", "The remaining notes are on the crystal's structure and ground state.", "The gap in r²SCAN is typically 20 to 30% too narrow, by our tests."], "caution": "Some of these results are doubtful; see the notes after them.", "structure": {"cell": {"a": 6.405, "b": 11.094, "c": 6.397, "beta": 109.5}, "sites": [["Ba", "2a", 0, 0, 0], ["Sr", "2d", 0, 0.5, 0.5], ["Sr", "4g", 0, 0.3335, 0], ["Sr", "4h", 0, 0.1682, 0.5], ["O", "4i", 0.2595, 0, 0.7438], ["O", "8j", 0.2426, 0.3275, 0.7458]], "relaxed_in": "r²SCAN", "starting_structure": "a calculated one from the Alexandria database"}, "values": {"conductivity_W_per_m_K": null}, "ground_state": {"method": "r²SCAN", "program": "dft", "energy_above_hull_meV_per_atom": 16, "magnetic_order": "none"}, "notes_on_the_results": {"notes": ["The conductivity isn't settled, since at 600 K the calculated widths of its phonons are on average 8.8% of their frequencies, and we trust this perturbation theory only up to 8%. The fitted force constants give no imaginary phonon.", "The solution itself came to 2.45 W/(m K), as a mean over directions. That and the figures below may be far off, and count as no values. In our tests, crystals that were too anharmonic mostly came out at 0.4 to 0.9 times their measured conductivities, but CuI at 4 times. The force constants were fitted to the forces in 118 randomly displaced supercells, with Born charges found by perturbation theory with r²SCAN.", "By direction, the solution came to 2.46 W/(m K) along a, 2.43 along b and 2.47 along c.", "The heat capacity is 2.26 MJ/(m³ K). In displacements as large as classical thermal motion's, the cubic forces are 23% of the harmonic ones. The strongest bonds set that figure, which says little of a loosely held atom. Over all the modes, most of which carry little heat, the phonons' widths are on average 8.8% of their frequencies. Four-phonon collisions make 15% of the scattering of those that carry the heat.", "Half of the heat is carried by phonons below 47 cm⁻¹, and nine tenths below 155, in a spectrum that reaches 463. Half is carried by free paths of over 24 nm, in modes that hold 0.39% of the heat capacity. Half is carried by phonons that are faster than 3.0 km/s, and half by those that live longer than 7.0 ps. These medians follow whichever modes still carry the heat, so more scattering can raise them.", "By frequency, in steps of 50 cm⁻¹ from zero, the shares of the heat are 52, 28, 9, 4, 1 and 1%, with 4% above 300. By branch, counted from the lowest at each wavevector, the first 6 carry 33, 20, 25, 1, 1 and 1%, and the other 30 together 19%.", "These are the 8 modes with the largest shares of the heat on this mesh of 810 wavevectors, each with its number of equivalent wavevectors, its frequency, speed and lifetime, and their joint share: branch 1 at q = (0, 1/5, 0), ×2, 19 cm⁻¹, 3.1 km/s, 130 ps, 5.6%; branch 3 at q = (0, 0, 1/9), ×2, 34 cm⁻¹, 5.4 km/s, 33 ps, 4.2%; branch 3 at q = (1/9, 0, 0), ×2, 33 cm⁻¹, 5.4 km/s, 30 ps, 3.8%; branch 1 at q = (1/9, 1/5, 0), ×4, 26 cm⁻¹, 3.0 km/s, 49 ps, 3.3%; branch 1 at q = (1/9, 0, −1/9), ×2, 22 cm⁻¹, 3.0 km/s, 81 ps, 3.3%; branch 1 at q = (0, 1/5, 1/9), ×4, 26 cm⁻¹, 3.0 km/s, 46 ps, 3.1%; branch 2 at q = (1/9, 0, −1/9), ×2, 22 cm⁻¹, 3.0 km/s, 74 ps, 3.0%; branch 3 at q = (0, 1/5, 0), ×2, 33 cm⁻¹, 5.4 km/s, 19 ps, 2.4%. The modes nearest Γ also stand for the longer waves that the mesh misses, so their shares, and those of the lowest frequencies, depend on the mesh. The four-phonon rates are sampled at random, so the lifetime and share of a mode that is scattered mostly that way can be far off.", "It would be 15% higher without four-phonon scattering, the same with one isotope of each element, and the same by relaxation times, which treat every collision as resisting the flow. Tunnelling between modes gives 20% of it, or 0.48 W/(m K), which is left out of the shares of the heat above. Our own correction for the longest sound waves, which phono3py's mesh samples poorly, gives 13% of the conductivity. In grains of 100 nm, whose walls scatter every phonon, it is 1.81 W/(m K), or 74% as much. Of the heat in those grains, tunnelling aside, half is carried below 64 cm⁻¹ and nine tenths below 188, and the lowest three branches carry 69%. With the bulk crystal's tunnelling, the conductivity within such a grain is 1.84 W/(m K) along a, 1.74 along b and 1.85 along c. Tunnelling isn't calculated again for the mean values without four-phonon scattering, with one isotope of each element and in grains, but is held at 0.48 W/(m K).", "By the fitted force constants, the lowest optical mode at Γ is 91 cm⁻¹, with 50% of its kinetic energy on Sr (36% on Sr3 and 12% on Sr2) and 48% on Ba; and the lowest mode of the waves that double the cell, at q = (0, 0, 1/2), is 69 cm⁻¹, moving the atoms mostly along b, with 53% of its kinetic energy on Ba and 44% on Sr (44% on Sr2).", "At 600 K its phonons are strongly damped. Heat then also shifts their frequencies, which is left out, and can change the value by a third or more. This cell is nearly made up of copies of a smaller one, whose branches it folds together, so tunnelling's share isn't settled. In our test, on structures that a learned potential relaxed and with its forces, practically pure MgO, Si and AlN in cells of 16 to 64 atoms got 11 to 25% less conductivity than in their own cells, and up to 22% of it counted as tunnelling, against under 1%.", "A separate calculation of its harmonic spectrum, by frozen waves, found no imaginary mode at its own wavevectors."]}, "run_times": {"this_property": ["Drawing of randomly displaced supercells: 1 s on 4 vCPUs (AMD EPYC).", "r²SCAN single point, 64 runs: from 6 s (60 atoms, 4 k-points) to 18 s (60 atoms, 2×2×2 k-mesh) on 16 vCPUs (AMD EPYC), summing to 11 min.", "r²SCAN single point, 58 runs: from 9 s (48 atoms, 2 k-points) to 29 s (36 atoms, 12 k-points) on 4 vCPUs (AMD EPYC), summing to 18 min.", "r²SCAN DFPT permittivity and Born charges with their ground state (12 atoms, 36 k-points, further k-points of its own for the field's response): 15 s on 16 vCPUs (AMD EPYC).", "phono3py and FourPhonon, phonon Boltzmann transport with three-phonon scattering and randomly sampled four-phonon processes, after a fit of force constants to given forces (12 atoms, 810 three-phonon q-points): 6.7 min on 16 vCPUs (AMD EPYC).", "Together these used 6.0 vCPU-hours."]}}